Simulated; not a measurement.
{"formula": "CsSnBr3", "space_group": "Pm-3m", "property": "electric field gradients and quadrupole couplings", "method": {"name": "r²SCAN+rVV10", "program": "dft", "known_error": "In our tests on 74 crystals, 83 quadrupole couplings of various elements lay typically 10% from the measured ones, and within 25% four times in five, though small ones can be far off."}, "notes": ["The gradients are for atoms at rest. Vzz is the tensor's principal value of largest size. A coupling is the size of eQVzz/h, for the isotope's tabulated quadrupole moment Q (Stone, IAEA, INDC(NDS)-0833, 2021).", "Spin–orbit coupling is left out, which can move the gradients at and beside Sn. In our tests it moved some heavy elements' by next to nothing, and Bi's in Bi₂Se₃ by over half.", "The remaining notes are on the crystal's structure and ground state.", "A real form can lie above another if it is made at high pressure or temperature. DFT can also misrank two forms, as r²SCAN puts rutile above anatase, and hcp Co above bcc.", "The ground state's two gaps alone don't show whether spin–orbit coupling has inverted the bands.", "With spin–orbit coupling a gap in r²SCAN+rVV10 is usually too narrow, unless the bands are inverted, so it needn't be nearer the real one than the gap without."], "caution": "The crystal's structure or ground state is in some doubt; see the notes after the results.", "values": {"sites": {"Cs": {"Vzz_1e21_V_per_m2": 0.0}, "Sn": {"Vzz_1e21_V_per_m2": 0.0}, "Br": {"Vzz_1e21_V_per_m2": 22.9, "asymmetry": 0.0, "Vzz_axis": "along ⟨100⟩ (towards a neighbouring Sn)", "isotope": "79Br", "quadrupole_coupling_size_MHz": 171, "highest_NQR_line_MHz": 85.4}}}, "structure": {"cell": {"a": 5.773}, "sites": [["Cs", "1a", 0, 0, 0], ["Sn", "1b", 0.5, 0.5, 0.5], ["Br", "3c", 0, 0.5, 0.5]], "relaxed_in": "r²SCAN+rVV10", "starting_structure": "a calculated one from the Materials Project"}, "ground_state": {"method": "r²SCAN+rVV10", "program": "dft", "energy_above_hull_meV_per_atom": 6, "magnetic_order": "none"}, "notes_on_the_results": {"notes": ["Among the atoms of Br, Vzz lies along 3 different directions.", "By Löwdin's projections, Br's p orbital along the axis of Vzz holds 1.63 electrons, and the two across it 1.89 each on average. These counts move charge from anions to cations, so they compare only between sites with like neighbours, and to about 0.03 electron. In our tests such counts followed large changes of a gradient, but not always those of about 10%.", "The remaining notes are on the crystal's structure and ground state.", "Another structure of this formula, one from the Materials Project in space group Pnma, lies 6 meV per atom below the crystal.", "In r²SCAN+rVV10, a gap as narrow as this crystal's is often half the real one, or less."]}, "run_times": {"this_property": ["r²SCAN+rVV10 single point with electric field gradients (5 atoms, 256 k-points): 7 s on 4 vCPUs (AMD EPYC).", "r²SCAN+rVV10 single point (5 atoms, 256 k-points): 7 s on 4 vCPUs (AMD EPYC).", "Together these used 56 vCPU-seconds."]}}